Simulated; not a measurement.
{"formula": "Zr3RhC", "space_group": "Cmcm", "property": "Bader charges", "method": {"name": "r²SCAN, with Bader's analysis of the density", "program": "our DFT code", "known_error": "In our tests on over 100 crystals, our DFT code's and VASP's mean charges of an element differed by 0.01 e in the median, and by about 0.3 e at most, in perchlorates, where our DFT code's match a calculation with all the electrons."}, "notes": ["Sites are numbered by element in the order of the structure's list, and are given only where an element's atoms differ by 0.05 e or more.", "A Bader charge is not an oxidation state: in a salt it's usually smaller, and in an alloy it also counts how the atoms share the space.", "Our own script averages the atoms' charges, and gives any maximum of the density on a bond between two like atoms of a non-metal or metalloid to those atoms.", "Electrons between the atoms, as in an electride, count as an atom's unless the density has a maximum there."], "structure": {"cell": {"a": 3.323, "b": 11.698, "c": 8.929}, "sites": [["Zr", "4c", 0, 0.061, 0.25], ["Zr", "8f", 0, 0.3712, 0.0611], ["Rh", "4c", 0, 0.7475, 0.25], ["C", "4a", 0, 0, 0]], "relaxed_in": "r²SCAN", "starting_structure": "a calculated one from the Open Quantum Materials Database"}, "values": {"mean_charges_e": {"Zr": 1.45, "Rh": -2.17, "C": -2.19}, "charges_of_unlike_sites_e": {"Zr1": 1.34, "Zr2": 1.51}, "mean_basin_volumes_Å3": {"Zr": 15.0, "Rh": 26.8, "C": 14.8}}, "ground_state": {"method": "r²SCAN", "program": "our DFT code", "energy_above_hull_meV_per_atom": 30, "magnetic_order": "none"}, "run_times": {"this_property": ["Our DFT code, r²SCAN single point with Bader charges (10 atoms, 576 k-points): 34 s on 4 vCPUs (AMD EPYC)."]}}